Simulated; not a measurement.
{"series": "addition to dangling bonds, as the face changes (reaction: C₂H₂(g) → C₂H₂*; crystal: 4H-SiC; cover of the other sites: H; other atom's group: H)", "what_changes": "the face", "about": "These values are gathered from the members' own records, and the series may have further members that aren't given here. A pair of members is compared in the methods that have both. The methods disagree on it if two put it in opposite orders, each by more than any stated margin, and it's otherwise too close to tell if one is within that margin. Signs are counted likewise. A percentage is null where the mean size is within the margin. Agreement between methods doesn't show that they're right.", "quantities": [{"quantity": "the barrier from the lowest earlier minimum on the surface to the saddle, in eV", "methods_and_checks": ["Plane-wave PAW DFT on slabs in the DFT code, with no zero-point terms. A learned potential proposed the structures, r²SCAN+rVV10 converged them, and any other method is a single point on those. This sort of step missed our check against measurements. Against the measured activation energy of acetylene's sticking on Si(001), with zero-point terms added and the lowest of our mechanisms, r²SCAN+rVV10 was 0.50 eV too low (311% of its size). On the same structures the error was 0.48 eV (302%) in HSE06-D3(BJ), 0.41 eV (255%) in rev-vdW-DF2, 0.01 eV (6%) in RPBE. An apparent activation energy of sticking is only a rough measure of the saddle's energy from the gas. RPBE has no dispersion term, so can put a state that dispersion binds, as it does a large adsorbed molecule, far too high. The methods' agreement is therefore also counted without it. A value “on a cluster” is a hybrid's on the slab, corrected to the named method on a cluster that is cut from it, and so isn't independent of that hybrid's."], "members": [{"member": "(000-1) with bilayer steps, at a bare Si atom at a step's edge", "note": "Its own record lists a doubt.", "r²SCAN+rVV10": 0.11, "CCSD(T) on a cluster": 0.21, "HSE06-D3(BJ)": 0.14, "rev-vdW-DF2": 0.11, "RPBE": 0.18, "ωB97M-V": 0.17}, {"member": "(000-1), at a bare C atom", "r²SCAN+rVV10": 0.19, "CCSD(T) on a cluster": 0.28, "HSE06-D3(BJ)": 0.21, "rev-vdW-DF2": 0.17, "RPBE": 0.42, "ωB97M-V on a cluster": 0.29}, {"member": "(0001) with bilayer steps, at a bare C atom at a step's edge", "r²SCAN+rVV10": 0.3, "CCSD(T) on a cluster": 0.42, "HSE06-D3(BJ)": 0.31, "rev-vdW-DF2": 0.27, "RPBE": 0.52, "ωB97M-V": 0.45}, {"member": "(0001), at a bare Si atom", "r²SCAN+rVV10": 0.06, "CCSD(T) on a cluster": 0.15, "HSE06-D3(BJ)": 0.06, "rev-vdW-DF2": 0.05, "RPBE": 0.2, "ωB97M-V": 0.11}, {"member": "(11-20), at a bare Si atom", "note": "Only a part of the step has a saddle."}], "agreement": {"margin": 0.03, "all methods but CCSD(T) on a cluster and RPBE and ωB97M-V on a cluster": {"on_each_member's_sign": {"agree": 4, "disagree": 0}, "on_each_pair's_order": {"agree": 6, "disagree": 0}}, "all methods": {"on_each_member's_sign": {"agree": 4, "disagree": 0}, "on_each_pair's_order": {"agree": 5, "disagree": 0, "too_close_to_tell": 1}}, "HSE06-D3(BJ) against r²SCAN+rVV10": {"on_each_member's_sign": {"agree": 4, "disagree": 0}, "on_each_pair's_order": {"agree": 6, "disagree": 0}, "mean_difference": 0.015, "mean_absolute_difference_as_percent_of_the_mean_size": 9.1, "mean_absolute_difference_in_changes_between_members_as_percent_of_their_mean_size": 12.5}, "rev-vdW-DF2 against r²SCAN+rVV10": {"on_each_member's_sign": {"agree": 4, "disagree": 0}, "on_each_pair's_order": {"agree": 6, "disagree": 0}, "mean_difference": -0.015, "mean_absolute_difference_as_percent_of_the_mean_size": 9.1, "mean_absolute_difference_in_changes_between_members_as_percent_of_their_mean_size": 12.5}, "ωB97M-V against r²SCAN+rVV10": {"on_each_member's_sign": {"agree": 3, "disagree": 0}, "on_each_pair's_order": {"agree": 3, "disagree": 0}, "mean_difference": 0.0867, "mean_absolute_difference_as_percent_of_the_mean_size": 55.3, "mean_absolute_difference_in_changes_between_members_as_percent_of_their_mean_size": 41.7}, "CCSD(T) on a cluster against r²SCAN+rVV10": {"on_each_member's_sign": {"agree": 4, "disagree": 0}, "on_each_pair's_order": {"agree": 6, "disagree": 0}, "mean_difference": 0.1, "mean_absolute_difference_as_percent_of_the_mean_size": 60.6, "mean_absolute_difference_in_changes_between_members_as_percent_of_their_mean_size": 12.5}, "RPBE against r²SCAN+rVV10": {"on_each_member's_sign": {"agree": 4, "disagree": 0}, "on_each_pair's_order": {"agree": 5, "disagree": 0, "too_close_to_tell": 1}, "mean_difference": 0.165, "mean_absolute_difference_as_percent_of_the_mean_size": 100.0, "mean_absolute_difference_in_changes_between_members_as_percent_of_their_mean_size": 70.0}}}, {"quantity": "the largest rise on the whole way from the reactants to the products, any desorption included, in eV", "methods_and_checks": ["Plane-wave PAW DFT on slabs in the DFT code, with no zero-point terms. A learned potential proposed the structures, r²SCAN+rVV10 converged them, and any other method is a single point on those. This sort of step missed our check against measurements. Against the measured activation energy of acetylene's sticking on Si(001), with zero-point terms added and the lowest of our mechanisms, r²SCAN+rVV10 was 0.50 eV too low (311% of its size). On the same structures the error was 0.48 eV (302%) in HSE06-D3(BJ), 0.41 eV (255%) in rev-vdW-DF2, 0.01 eV (6%) in RPBE. An apparent activation energy of sticking is only a rough measure of the saddle's energy from the gas. RPBE has no dispersion term, so can put a state that dispersion binds, as it does a large adsorbed molecule, far too high. The methods' agreement is therefore also counted without it. A value “on a cluster” is a hybrid's on the slab, corrected to the named method on a cluster that is cut from it, and so isn't independent of that hybrid's."], "members": [{"member": "(000-1) with bilayer steps, at a bare Si atom at a step's edge", "note": "Its own record lists a doubt.", "r²SCAN+rVV10": 0.11, "CCSD(T) on a cluster": 0.21, "HSE06-D3(BJ)": 0.14, "rev-vdW-DF2": 0.11, "RPBE": 0.22, "ωB97M-V": 0.17}, {"member": "(000-1), at a bare C atom", "r²SCAN+rVV10": 0.19, "CCSD(T) on a cluster": 0.28, "HSE06-D3(BJ)": 0.21, "rev-vdW-DF2": 0.17, "RPBE": 0.42, "ωB97M-V on a cluster": 0.29}, {"member": "(0001) with bilayer steps, at a bare C atom at a step's edge", "r²SCAN+rVV10": 0.3, "CCSD(T) on a cluster": 0.42, "HSE06-D3(BJ)": 0.31, "rev-vdW-DF2": 0.27, "RPBE": 0.61, "ωB97M-V": 0.45}, {"member": "(0001), at a bare Si atom", "r²SCAN+rVV10": 0.06, "CCSD(T) on a cluster": 0.15, "HSE06-D3(BJ)": 0.06, "rev-vdW-DF2": 0.05, "RPBE": 0.28, "ωB97M-V": 0.11}, {"member": "(11-20), at a bare Si atom", "note": "Only a part of the step has a saddle."}], "agreement": {"margin": 0.03, "all methods but CCSD(T) on a cluster and RPBE and ωB97M-V on a cluster": {"on_each_member's_sign": {"agree": 4, "disagree": 0}, "on_each_pair's_order": {"agree": 6, "disagree": 0}}, "all methods": {"on_each_member's_sign": {"agree": 4, "disagree": 0}, "on_each_pair's_order": {"agree": 5, "disagree": 1}}, "HSE06-D3(BJ) against r²SCAN+rVV10": {"on_each_member's_sign": {"agree": 4, "disagree": 0}, "on_each_pair's_order": {"agree": 6, "disagree": 0}, "mean_difference": 0.015, "mean_absolute_difference_as_percent_of_the_mean_size": 9.1, "mean_absolute_difference_in_changes_between_members_as_percent_of_their_mean_size": 12.5}, "rev-vdW-DF2 against r²SCAN+rVV10": {"on_each_member's_sign": {"agree": 4, "disagree": 0}, "on_each_pair's_order": {"agree": 6, "disagree": 0}, "mean_difference": -0.015, "mean_absolute_difference_as_percent_of_the_mean_size": 9.1, "mean_absolute_difference_in_changes_between_members_as_percent_of_their_mean_size": 12.5}, "ωB97M-V against r²SCAN+rVV10": {"on_each_member's_sign": {"agree": 3, "disagree": 0}, "on_each_pair's_order": {"agree": 3, "disagree": 0}, "mean_difference": 0.0867, "mean_absolute_difference_as_percent_of_the_mean_size": 55.3, "mean_absolute_difference_in_changes_between_members_as_percent_of_their_mean_size": 41.7}, "CCSD(T) on a cluster against r²SCAN+rVV10": {"on_each_member's_sign": {"agree": 4, "disagree": 0}, "on_each_pair's_order": {"agree": 6, "disagree": 0}, "mean_difference": 0.1, "mean_absolute_difference_as_percent_of_the_mean_size": 60.6, "mean_absolute_difference_in_changes_between_members_as_percent_of_their_mean_size": 12.5}, "RPBE against r²SCAN+rVV10": {"on_each_member's_sign": {"agree": 4, "disagree": 0}, "on_each_pair's_order": {"agree": 5, "disagree": 1}, "mean_difference": 0.217, "mean_absolute_difference_as_percent_of_the_mean_size": 131.8, "mean_absolute_difference_in_changes_between_members_as_percent_of_their_mean_size": 76.2}}}, {"quantity": "the saddle's energy from the gas, in eV", "methods_and_checks": ["Plane-wave PAW DFT on slabs in the DFT code, with no zero-point terms. A learned potential proposed the structures, r²SCAN+rVV10 converged them, and any other method is a single point on those. This sort of step missed our check against measurements. Against the measured activation energy of acetylene's sticking on Si(001), with zero-point terms added and the lowest of our mechanisms, r²SCAN+rVV10 was 0.50 eV too low (311% of its size). On the same structures the error was 0.48 eV (302%) in HSE06-D3(BJ), 0.41 eV (255%) in rev-vdW-DF2, 0.01 eV (6%) in RPBE. An apparent activation energy of sticking is only a rough measure of the saddle's energy from the gas. RPBE has no dispersion term, so can put a state that dispersion binds, as it does a large adsorbed molecule, far too high. The methods' agreement is therefore also counted without it. A value “on a cluster” is a hybrid's on the slab, corrected to the named method on a cluster that is cut from it, and so isn't independent of that hybrid's."], "members": [{"member": "(000-1) with bilayer steps, at a bare Si atom at a step's edge", "note": "Its own record lists a doubt.", "r²SCAN+rVV10": -0.12, "CCSD(T) on a cluster": -0.05, "HSE06-D3(BJ)": -0.16, "rev-vdW-DF2": -0.12, "RPBE": 0.22, "ωB97M-V": -0.08}, {"member": "(000-1), at a bare C atom", "r²SCAN+rVV10": -0.04, "CCSD(T) on a cluster": 0.03, "HSE06-D3(BJ)": -0.07, "rev-vdW-DF2": -0.06, "RPBE": 0.43, "ωB97M-V on a cluster": 0.04}, {"member": "(0001) with bilayer steps, at a bare C atom at a step's edge", "r²SCAN+rVV10": 0.1, "CCSD(T) on a cluster": 0.19, "HSE06-D3(BJ)": 0.06, "rev-vdW-DF2": 0.07, "RPBE": 0.61, "ωB97M-V": 0.21}, {"member": "(0001), at a bare Si atom", "r²SCAN+rVV10": -0.09, "CCSD(T) on a cluster": -0.03, "HSE06-D3(BJ)": -0.15, "rev-vdW-DF2": -0.11, "RPBE": 0.28, "ωB97M-V": -0.08}, {"member": "(11-20), at a bare Si atom", "note": "Only a part of the step has a saddle."}], "agreement": {"margin": 0.03, "all methods but CCSD(T) on a cluster and RPBE and ωB97M-V on a cluster": {"on_each_member's_sign": {"agree": 4, "disagree": 0}, "on_each_pair's_order": {"agree": 5, "disagree": 0, "too_close_to_tell": 1}}, "all methods": {"on_each_member's_sign": {"agree": 1, "disagree": 3}, "on_each_pair's_order": {"agree": 5, "disagree": 0, "too_close_to_tell": 1}}, "HSE06-D3(BJ) against r²SCAN+rVV10": {"on_each_member's_sign": {"agree": 4, "disagree": 0}, "on_each_pair's_order": {"agree": 5, "disagree": 0, "too_close_to_tell": 1}, "mean_difference": -0.0425, "mean_absolute_difference_as_percent_of_the_mean_size": 48.6, "mean_absolute_difference_in_changes_between_members_as_percent_of_their_mean_size": 12.7}, "rev-vdW-DF2 against r²SCAN+rVV10": {"on_each_member's_sign": {"agree": 4, "disagree": 0}, "on_each_pair's_order": {"agree": 5, "disagree": 0, "too_close_to_tell": 1}, "mean_difference": -0.0175, "mean_absolute_difference_as_percent_of_the_mean_size": 20.0, "mean_absolute_difference_in_changes_between_members_as_percent_of_their_mean_size": 12.7}, "ωB97M-V against r²SCAN+rVV10": {"on_each_member's_sign": {"agree": 3, "disagree": 0}, "on_each_pair's_order": {"agree": 2, "disagree": 0, "too_close_to_tell": 1}, "mean_difference": 0.0533, "mean_absolute_difference_as_percent_of_the_mean_size": 51.6, "mean_absolute_difference_in_changes_between_members_as_percent_of_their_mean_size": 45.5}, "CCSD(T) on a cluster against r²SCAN+rVV10": {"on_each_member's_sign": {"agree": 2, "disagree": 0, "too_close_to_tell": 2}, "on_each_pair's_order": {"agree": 5, "disagree": 0, "too_close_to_tell": 1}, "mean_difference": 0.0725, "mean_absolute_difference_as_percent_of_the_mean_size": 82.9, "mean_absolute_difference_in_changes_between_members_as_percent_of_their_mean_size": 12.7}, "RPBE against r²SCAN+rVV10": {"on_each_member's_sign": {"agree": 1, "disagree": 3}, "on_each_pair's_order": {"agree": 5, "disagree": 0, "too_close_to_tell": 1}, "mean_difference": 0.422, "mean_absolute_difference_as_percent_of_the_mean_size": 482.9, "mean_absolute_difference_in_changes_between_members_as_percent_of_their_mean_size": 85.9}}}, {"quantity": "the adsorption energy, in eV", "methods_and_checks": ["Plane-wave PAW DFT on slabs in the DFT code, with no zero-point terms. A learned potential proposed the structures, r²SCAN+rVV10 converged them, and any other method is a single point on those. This sort of step missed our check against measurements. Against the measured activation energy of acetylene's sticking on Si(001), with zero-point terms added and the lowest of our mechanisms, r²SCAN+rVV10 was 0.50 eV too low (311% of its size). On the same structures the error was 0.48 eV (302%) in HSE06-D3(BJ), 0.41 eV (255%) in rev-vdW-DF2, 0.01 eV (6%) in RPBE. An apparent activation energy of sticking is only a rough measure of the saddle's energy from the gas. RPBE has no dispersion term, so can put a state that dispersion binds, as it does a large adsorbed molecule, far too high. The methods' agreement is therefore also counted without it. A value “on a cluster” is a hybrid's on the slab, corrected to the named method on a cluster that is cut from it, and so isn't independent of that hybrid's."], "members": [{"member": "(000-1) with bilayer steps, at a bare Si atom at a step's edge", "note": "Its own record lists a doubt.", "r²SCAN+rVV10": -0.23, "CCSD(T) on a cluster": -0.26, "HSE06-D3(BJ)": -0.3, "rev-vdW-DF2": -0.23, "RPBE": 0.04, "ωB97M-V": -0.25}, {"member": "(000-1), at a bare C atom", "r²SCAN+rVV10": -0.22, "CCSD(T) on a cluster": -0.25, "HSE06-D3(BJ)": -0.28, "rev-vdW-DF2": -0.23, "RPBE": 0.01, "ωB97M-V on a cluster": -0.25}, {"member": "(0001) with bilayer steps, at a bare C atom at a step's edge", "r²SCAN+rVV10": -0.2, "CCSD(T) on a cluster": -0.23, "HSE06-D3(BJ)": -0.26, "rev-vdW-DF2": -0.2, "RPBE": 0.08, "ωB97M-V": -0.24}, {"member": "(0001), at a bare Si atom", "r²SCAN+rVV10": -0.15, "CCSD(T) on a cluster": -0.18, "HSE06-D3(BJ)": -0.21, "rev-vdW-DF2": -0.15, "RPBE": 0.08, "ωB97M-V": -0.19}, {"member": "(11-20), at a bare Si atom", "note": "Its value was withheld."}], "agreement": {"margin": 0.03, "all methods but CCSD(T) on a cluster and RPBE and ωB97M-V on a cluster": {"on_each_member's_sign": {"agree": 4, "disagree": 0}, "on_each_pair's_order": {"agree": 3, "disagree": 0, "too_close_to_tell": 3}}, "all methods": {"on_each_member's_sign": {"agree": 0, "disagree": 3, "too_close_to_tell": 1}, "on_each_pair's_order": {"agree": 2, "disagree": 0, "too_close_to_tell": 4}}, "HSE06-D3(BJ) against r²SCAN+rVV10": {"on_each_member's_sign": {"agree": 4, "disagree": 0}, "on_each_pair's_order": {"agree": 3, "disagree": 0, "too_close_to_tell": 3}, "mean_difference": -0.0625, "mean_absolute_difference_as_percent_of_the_mean_size": 31.2, "mean_absolute_difference_in_changes_between_members_as_percent_of_their_mean_size": 11.5}, "rev-vdW-DF2 against r²SCAN+rVV10": {"on_each_member's_sign": {"agree": 4, "disagree": 0}, "on_each_pair's_order": {"agree": 3, "disagree": 0, "too_close_to_tell": 3}, "mean_difference": -0.0025, "mean_absolute_difference_as_percent_of_the_mean_size": 1.3, "mean_absolute_difference_in_changes_between_members_as_percent_of_their_mean_size": 11.5}, "ωB97M-V against r²SCAN+rVV10": {"on_each_member's_sign": {"agree": 3, "disagree": 0}, "on_each_pair's_order": {"agree": 2, "disagree": 0, "too_close_to_tell": 1}, "mean_difference": -0.0333, "mean_absolute_difference_as_percent_of_the_mean_size": 17.2, "mean_absolute_difference_in_changes_between_members_as_percent_of_their_mean_size": 25.0}, "CCSD(T) on a cluster against r²SCAN+rVV10": {"on_each_member's_sign": {"agree": 4, "disagree": 0}, "on_each_pair's_order": {"agree": 3, "disagree": 0, "too_close_to_tell": 3}, "mean_difference": -0.03, "mean_absolute_difference_as_percent_of_the_mean_size": 15.0, "mean_absolute_difference_in_changes_between_members_as_percent_of_their_mean_size": 0.0}, "RPBE against r²SCAN+rVV10": {"on_each_member's_sign": {"agree": 0, "disagree": 3, "too_close_to_tell": 1}, "on_each_pair's_order": {"agree": 2, "disagree": 0, "too_close_to_tell": 4}, "mean_difference": 0.253, "mean_absolute_difference_as_percent_of_the_mean_size": 126.2, "mean_absolute_difference_in_changes_between_members_as_percent_of_their_mean_size": 73.1}}}, {"quantity": "the reaction energy, in eV", "methods_and_checks": ["Plane-wave PAW DFT on slabs in the DFT code, with no zero-point terms. A learned potential proposed the structures, r²SCAN+rVV10 converged them, and any other method is a single point on those. This sort of step missed our check against measurements. Against the measured activation energy of acetylene's sticking on Si(001), with zero-point terms added and the lowest of our mechanisms, r²SCAN+rVV10 was 0.50 eV too low (311% of its size). On the same structures the error was 0.48 eV (302%) in HSE06-D3(BJ), 0.41 eV (255%) in rev-vdW-DF2, 0.01 eV (6%) in RPBE. An apparent activation energy of sticking is only a rough measure of the saddle's energy from the gas. RPBE has no dispersion term, so can put a state that dispersion binds, as it does a large adsorbed molecule, far too high. The methods' agreement is therefore also counted without it. A value “on a cluster” is a hybrid's on the slab, corrected to the named method on a cluster that is cut from it, and so isn't independent of that hybrid's."], "members": [{"member": "(000-1) with bilayer steps, at a bare Si atom at a step's edge", "note": "Its own record lists a doubt.", "r²SCAN+rVV10": -1.29, "CCSD(T) on a cluster": -1.14, "HSE06-D3(BJ)": -1.37, "rev-vdW-DF2": -1.08, "RPBE": -0.57, "ωB97M-V": -1.23}, {"member": "(000-1), at a bare C atom", "r²SCAN+rVV10": -1.38, "CCSD(T) on a cluster": -1.24, "HSE06-D3(BJ)": -1.5, "rev-vdW-DF2": -1.28, "RPBE": -0.7, "ωB97M-V on a cluster": -1.27}, {"member": "(0001) with bilayer steps, at a bare C atom at a step's edge", "r²SCAN+rVV10": -0.96, "CCSD(T) on a cluster": -0.85, "HSE06-D3(BJ)": -1.12, "rev-vdW-DF2": -0.87, "RPBE": -0.26, "ωB97M-V": -0.89}, {"member": "(0001), at a bare Si atom", "r²SCAN+rVV10": -1.33, "CCSD(T) on a cluster": -1.19, "HSE06-D3(BJ)": -1.44, "rev-vdW-DF2": -1.13, "RPBE": -0.59, "ωB97M-V": -1.3}], "agreement": {"margin": 0.03, "all methods but CCSD(T) on a cluster and RPBE and ωB97M-V on a cluster": {"on_each_member's_sign": {"agree": 4, "disagree": 0}, "on_each_pair's_order": {"agree": 6, "disagree": 0}}, "all methods": {"on_each_member's_sign": {"agree": 4, "disagree": 0}, "on_each_pair's_order": {"agree": 5, "disagree": 0, "too_close_to_tell": 1}}, "HSE06-D3(BJ) against r²SCAN+rVV10": {"on_each_member's_sign": {"agree": 4, "disagree": 0}, "on_each_pair's_order": {"agree": 6, "disagree": 0}, "mean_difference": -0.118, "mean_absolute_difference_as_percent_of_the_mean_size": 9.5, "mean_absolute_difference_in_changes_between_members_as_percent_of_their_mean_size": 19.2}, "rev-vdW-DF2 against r²SCAN+rVV10": {"on_each_member's_sign": {"agree": 4, "disagree": 0}, "on_each_pair's_order": {"agree": 6, "disagree": 0}, "mean_difference": 0.15, "mean_absolute_difference_as_percent_of_the_mean_size": 12.1, "mean_absolute_difference_in_changes_between_members_as_percent_of_their_mean_size": 35.4}, "ωB97M-V against r²SCAN+rVV10": {"on_each_member's_sign": {"agree": 3, "disagree": 0}, "on_each_pair's_order": {"agree": 3, "disagree": 0}, "mean_difference": 0.0533, "mean_absolute_difference_as_percent_of_the_mean_size": 4.5, "mean_absolute_difference_in_changes_between_members_as_percent_of_their_mean_size": 10.8}, "CCSD(T) on a cluster against r²SCAN+rVV10": {"on_each_member's_sign": {"agree": 4, "disagree": 0}, "on_each_pair's_order": {"agree": 6, "disagree": 0}, "mean_difference": 0.135, "mean_absolute_difference_as_percent_of_the_mean_size": 10.9, "mean_absolute_difference_in_changes_between_members_as_percent_of_their_mean_size": 9.2}, "RPBE against r²SCAN+rVV10": {"on_each_member's_sign": {"agree": 4, "disagree": 0}, "on_each_pair's_order": {"agree": 5, "disagree": 0, "too_close_to_tell": 1}, "mean_difference": 0.71, "mean_absolute_difference_as_percent_of_the_mean_size": 57.3, "mean_absolute_difference_in_changes_between_members_as_percent_of_their_mean_size": 15.4}}}]}